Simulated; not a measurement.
{"formula": "CsRh2As2", "space_group": "I4/mmm", "property": "optical response and colour of a metal", "method": {"name": "r²SCAN", "program": "dft", "known_error": "In our tests on 21 metals, its reflectance near 633 nm missed the measured one by 4 percentage points in the median, but by 19 to 28 in copper, TiN and AuAl₂, and in an earlier test by 38 in VN."}, "notes": ["The spectrum is that of independent particles, without local fields or spin–orbit coupling. The free electrons' damping isn't calculated, but taken as 0.1 eV. The transitions between bands are smeared by 0.1 eV, and their lifetimes, which would smooth peaks and dips, are left out.", "A reflectance is a flat surface's at normal incidence, and the colour is that of its mirror reflection in daylight. They and ε are means over polarisations. The film is free-standing and has that mean ε, and the sunlight is AM1.5G. The sphere is far smaller than the wavelength, and a value for a range is a mean over photon energy.", "The lowest plasmon is taken as the first energy at which ε₁ rises through zero with an ε₂ under 2, or under 5 if that zero is sharp. The strongest peak of energy loss can lie far higher. Over 8 eV ε₁ often grazes zero, so the plasmon can be many eV wide, and another zero could have counted. Its energy hasn't been tested against measurement."], "structure": {"cell": {"a": 4.016, "c": 14.885}, "sites": [["Cs", "2a", 0, 0, 0], ["Rh", "4d", 0, 0.5, 0.25], ["As", "4e", 0, 0, 0.3413]], "relaxed_in": "r²SCAN", "starting_structure": "a calculated one from the Materials Project"}, "values": {"unscreened_plasma_energy_of_free_electrons_eV": 3.27, "least_unscreened_plasma_energy_over_polarisations_eV": 1.36, "polarisation_of_plasmon_and_onset": "across c", "lowest_plasmon_eV": 21.1, "interband_onset_eV": null, "reflectance_percent": {"450 nm": 40, "550 nm": 41, "633 nm": 33, "650 nm": 31}, "permittivity_at_633_nm": {"ε1": 11, "ε2": 6.5}, "interband_ε2": {"0.5 eV": 5.4, "0.75 eV": 8.7, "1 eV": 8.5, "1.25 eV": 8.2, "1.5 eV": 6.2, "2 eV": 7.3, "3 eV": 8.5, "5 eV": 4.3}, "colour_CIELAB": {"L*": 69, "a*": -5, "b*": 0, "C*": 5}, "sunlight_absorbed_by_an_opaque_piece_percent": 62, "daylight_through_a_10_nm_film_percent": 34, "width_of_hyperbolic_range_eV": 0.13, "absorption_of_a_small_sphere_in_water_um2_per_um3": {"400 to 700 nm": 13, "700 to 1350 nm": 8.2}, "mean_interband_ε2_from_800_to_2500_nm": 7.9}, "ground_state": {"method": "r²SCAN", "program": "dft", "energy_above_hull_meV_per_atom": 0, "magnetic_order": "none"}, "notes_on_the_results": {"notes": ["The DFT code found the electrons' ground state again for the spectrum, with its own PAW datasets, at the structure that an earlier build had relaxed. The spectrum's ε₁ includes, at each photon energy, the part from the empty bands above those that are summed, and from the atoms' cores where their datasets allow that.", "The free electrons' plasma energy is 3.27 eV (3.9 across c and 1.4 along c). The plasmon is given for light polarised across c, where the crystal conducts best. That polarisation's ε₁ first rises through zero at 1.17 eV, but with an ε₂ of 11 that is too damped to count as a plasmon. The lowest zero that is sharp, or has little loss, is the plasmon at 21.10 eV.", "Up to 8 eV, the mean ε₂ of the transitions between bands has local peaks of 8.8 at 0.9 eV, 14 at 2.3 eV and 6.4 at 5.6 eV. For light polarised across c, the ε₂ of the transitions between bands is already over 1 at 0.3 eV, the lowest energy that is looked at, so no onset is given. A clear window, in which it stays under 1 just above the plasmon, is looked for only where the plasmon lies under 5 eV.", "At 633 nm, depending on the polarisation, it reflects 35% across c and 28% along c, a contrast of 7 points.", "Between 0.5 and 5 eV, a small sphere of it in water absorbs with its most prominent peak at 4.77 eV, where its cross-section for each volume is 91 μm² per μm³ and ε is −2.3 + 3.6i for the polarisation that absorbs most. The sphere's plasmon needs ε₁ near −3.5 and a small ε₂.", "From 0.51 eV to 0.64 eV the crystal is hyperbolic: ε₁ is negative for one polarisation and positive for another, and in both larger in size than ε₂. The loss matters least at 0.55 eV, where ε is −27 + 18i across c and 4.5 + 2.7i along c. Its lower end is set by the positive ε₁, and just beyond it ε is 2.7 + 2.8i along c. Its upper end is set by the negative ε₁, and just beyond it ε is −16 + 16i across c."]}, "run_times": {"this_property": ["r²SCAN single point with independent-particle optics (5 atoms, 512 k-points, 45 empty bands, k·p interpolation between the k-points): 49 s on 16 vCPUs (Intel Xeon)."]}}